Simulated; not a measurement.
{"formula": "PbCrO4", "space_group": "P2_1/c", "property": "the elastic constants, and the bulk, shear and Young's moduli", "method": {"name": "small strains, starting from the crystal as relaxed in revTPSS", "program": "VASP 6.6.1", "run_in": "revTPSS", "as_run": ["VASP strained the relaxed crystal, in revTPSS."], "in_general": "The cell is strained slightly along each independent direction, its atoms are relaxed, and the elastic constants are read from the stresses, in the ground state's own method and magnetic order. The moduli are Hill's means for a dense polycrystal at 0 K. They say how a perfect crystal gives at first, and nothing of when it yields or breaks. Our DFT code, VASP or ABINIT gives the forces and stresses, and our own scripts fit the constants to them. Outside our DFT code they also relax the atoms, and they correct VASP's stress for its cutoff."}, "notes": ["VASP strained the relaxed crystal, in revTPSS."], "structure": {"cell": {"a": 6.775, "b": 7.451, "c": 8.757, "beta": 126.74}, "sites": [["Pb", "4e", 0.1814, 0.1438, 0.2837], ["Cr", "4e", 0.3183, 0.6658, 0.1999], ["O", "4e", 0.1377, 0.6554, 0.626], ["O", "4e", 0.1924, 0.5077, 0.2488], ["O", "4e", 0.346, 0.6011, 0.0312], ["O", "4e", 0.3992, 0.2137, 0.115]], "relaxed_in": "revTPSS", "starting_structure": "a measured one from the Crystallography Open Database"}, "values": {"bulk_modulus_in_GPa": 43, "shear_modulus_in_GPa": 20, "Young's_modulus_in_GPa": 52}, "notes_on_the_results": {"notes": ["Elastic constants in GPa (atoms relaxed under strains of about 1%, x along a and y in the plane of a and b): C₁₁ = 103, C₁₂ = 19.0, C₁₃ = 30.3, C₂₂ = 83.5, C₂₃ = 29.5, C₃₃ = 55.8, C₄₄ = 24.3, C₅₅ = 14.7, C₆₆ = 16.9, C₁₅ = 2.3, C₂₅ = −6.5, C₃₅ = −1.9, C₄₆ = −7.5.", "A polycrystal, by Hill's mean: bulk modulus 43.4 GPa, shear modulus 20.1 GPa, Young's modulus 52.3 GPa, Poisson's ratio 0.30."]}, "run_times": {"this_calculation": ["The learned potential PET-OMat, finite-difference Hessian to precondition DFT's relaxation, 9 runs (24 atoms): 11 to 13 s each on 4 vCPUs, summing to 1.8 min.", "VASP, revTPSS relaxation in a fixed cell for the elastic constants, 5 runs (24 atoms, 60 k-points): from 20 min (4 steps) to 42 min (12 steps) on 16 vCPUs, summing to 2.3 h.", "VASP, revTPSS relaxation in a fixed cell for the elastic constants, 4 runs (24 atoms, 60 k-points): from 16 min (6 steps) to 28 min (8 steps) on 32 vCPUs (AMD EPYC), summing to 87 min.", "Together these used 83 vCPU-hours."]}}